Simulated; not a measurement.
{"material": "amorphous SrTiO₃ on AlGaAs₂", "family": "amorphous insulators on silicon, germanium and other cubic channels", "design": {"channel": "AlGaAs2", "host": "Sr", "guest": "Ti", "share": 0.5, "nitrogen": 0}, "what": "one cell of amorphous SrTiO₃", "formula": "Sr21Ti21O63", "method": "Quenched from the melt with the learned potential PET-MAD, which also gave the vibrations, and relaxed with its cell in r²SCAN (our DFT code). The gap with vibrations is from one snapshot, so its difference from the gap at rest is noisy. A gap is at Γ. It passes over one filled level for every 20 anions, and up to as many empty ones that are spread over fewer than ten atoms. The optical permittivity is from r²SCAN in VASP.", "check_against_measurements": {"summary": "This method failed its check, against internal photoemission from one group on 12 channels and photoemission from seven groups on silicon. Between channels, a change in the insulator's conduction edge over the channel's valence edge was 0.68 eV off (root mean square), where 0.5 was allowed and predicting no change gives 0.70. A change of insulator was 0.69 eV off for electrons, against 0.64, and 0.87 for holes, against 0.92. Without silica, both were about twice as far off as predicting no change. Against internal photoemission, the conduction edges of insulators other than silica lay 0.5 eV too low on silicon, on average, and 0.5 eV too high on germanium. Barriers for holes were 0.7 eV too high on average, and Al₂O₃'s and HfO₂'s on silicon 0.9 to 2.3 eV too high. Nine of the alloy channels weren't compared, SiGe among them. The channel's gap, which the barrier for electrons subtracts, is unchecked, as are the density, the permittivity and the bonds.", "properties": {}}, "caveats": ["By our own rule, a cell is partly crystallised if its cations' strongest Bragg peak is over half a perfect crystal's. Glassy ones have 0.15 to 0.4 of it, and some lie between.", "The hybrid's gaps of these glasses can miss those of real films by about 2 eV either way. Silica's is 9.9 eV against a measured 8.9 (Afanas'ev and Stesmans, 2000)."], "quench_ps": 13.8, "partly_crystallised": false, "density_g_cm3": 3.882, "optical_permittivity_zz": 3.524, "gap_ev": {"r2scan": 3.399, "hse06": 4.624, "dielectric_dependent_pbe0": 5.723, "dielectric_dependent_pbe0_with_vibrations": 5.755}, "cations": {"Sr": {"anions_around": 6.714, "median_bond_angstrom": 2.563}, "Ti": {"anions_around": 4.857, "median_bond_angstrom": 1.881}}, "largest_force_left_ev_angstrom": 0.039, "structure_from_learned_potential": {"lattice_angstrom": [[11.853, 0.0, 0.0], [0.0, 11.853, 0.0], [0.0, 0.0, 11.853]], "sites_fractional": [["Sr", 0.5466, 0.7989, 0.9155], ["O", 0.7799, 0.3578, 0.6144], ["O", 0.7241, 0.2948, 0.3163], ["Sr", 0.3152, 0.8344, 0.634], ["Ti", 0.9319, 0.1121, 0.8586], ["O", 0.4124, 0.0422, 0.5954], ["O", 0.0234, 0.083, 0.153], ["Ti", 0.1325, 0.2957, 0.4653], ["O", 0.3348, 0.6003, 0.3844], ["O", 0.8856, 0.0576, 0.6976], ["O", 0.1172, 0.1587, 0.3962], ["O", 0.6496, 0.6021, 0.6703], ["O", 0.3431, 0.7646, 0.0089], ["O", 0.6949, 0.6688, 0.007], ["Ti", 0.8131, 0.9135, 0.7099], ["Sr", 0.0831, 0.3427, 0.7433], ["Ti", 0.5365, 0.5318, 0.7426], ["O", 0.0952, 0.4599, 0.9267], ["Sr", 0.3503, 0.2694, 0.9542], ["Ti", 0.9052, 0.4133, 0.5277], ["O", 0.9472, 0.9463, 0.8756], ["Sr", 0.2127, 0.0046, 0.2352], ["Sr", 0.8224, 0.9653, 0.0992], ["Ti", 0.8079, 0.2059, 0.6466], ["O", 0.3722, 0.0649, 0.0793], ["O", 0.2729, 0.6325, 0.6655], ["O", 0.1992, 0.9996, 0.6977], ["Ti", 0.5859, 0.3354, 0.2014], ["O", 0.169, 0.4451, 0.5649], ["O", 0.2788, 0.4271, 0.7817], ["O", 0.9994, 0.3863, 0.3914], ["O", 0.4154, 0.8897, 0.7971], ["Sr", 0.3481, 0.2536, 0.259], ["Sr", 0.8056, 0.5188, 0.7709], ["O", 0.184, 0.6517, 0.1644], ["Ti", 0.291, 0.1136, 0.6723], ["O", 0.1327, 0.8519, 0.4919], ["O", 0.4549, 0.4626, 0.6233], ["O", 0.092, 0.7977, 0.9998], ["Ti", 0.326, 0.7249, 0.1522], ["Sr", 0.5496, 0.5272, 0.0196], ["O", 0.347, 0.1414, 0.8071], ["Sr", 0.9338, 0.1785, 0.3217], ["Sr", 0.5562, 0.8391, 0.2676], ["Ti", 0.4692, 0.0755, 0.4539], ["Ti", 0.0025, 0.8054, 0.8491], ["O", 0.7526, 0.8291, 0.3433], ["Sr", 0.1481, 0.5413, 0.3483], ["O", 0.7992, 0.4961, 0.4457], ["O", 0.9796, 0.325, 0.117], ["Ti", 0.6734, 0.1582, 0.3606], ["Ti", 0.8408, 0.6494, 0.0189], ["Sr", 0.7451, 0.6875, 0.5004], ["Sr", 0.7163, 0.2796, 0.9209], ["O", 0.9726, 0.5794, 0.1249], ["O", 0.4634, 0.3537, 0.1073], ["O", 0.7681, 0.1405, 0.488], ["O", 0.7685, 0.0571, 0.2836], ["O", 0.9317, 0.9582, 0.4212], ["O", 0.5949, 0.9972, 0.4052], ["O", 0.8453, 0.1279, 0.9768], ["O", 0.4608, 0.6415, 0.1794], ["O", 0.3447, 0.8448, 0.2351], ["O", 0.9144, 0.6778, 0.8882], ["O", 0.5672, 0.1727, 0.2117], ["O", 0.1356, 0.7806, 0.7844], ["O", 0.7496, 0.8961, 0.5682], ["O", 0.0718, 0.8414, 0.2429], ["Ti", 0.0656, 0.1976, 0.0673], ["O", 0.5685, 0.6648, 0.3961], ["O", 0.2294, 0.3578, 0.3705], ["Ti", 0.0505, 0.737, 0.1284], ["Ti", 0.7709, 0.9521, 0.4198], ["O", 0.614, 0.4378, 0.8353], ["O", 0.5549, 0.1551, 0.9581], ["Ti", 0.9899, 0.4546, 0.0279], ["O", 0.8895, 0.7703, 0.1042], ["O", 0.2019, 0.2201, 0.6038], ["O", 0.4644, 0.6141, 0.8493], ["O", 0.6824, 0.1842, 0.7177], ["O", 0.8509, 0.4799, 0.97], ["O", 0.5237, 0.4288, 0.3147], ["O", 0.0724, 0.1627, 0.9098], ["Sr", 0.0713, 0.6712, 0.6126], ["Sr", 0.6146, 0.3992, 0.5035], ["O", 0.6877, 0.4034, 0.1172], ["O", 0.5975, 0.9431, 0.0864], ["Ti", 0.4677, 0.5793, 0.3271], ["O", 0.8905, 0.2514, 0.7899], ["Sr", 0.2504, 0.6246, 0.8772], ["O", 0.7009, 0.9073, 0.8055], ["Sr", 0.5427, 0.0492, 0.7716], ["Sr", 0.8432, 0.4552, 0.2569], ["Ti", 0.2972, 0.4843, 0.6432], ["Sr", 0.2644, 0.9489, 0.9074], ["O", 0.3603, 0.0718, 0.3564], ["O", 0.9822, 0.6886, 0.4215], ["O", 0.5363, 0.2121, 0.4415], ["O", 0.9731, 0.2633, 0.5644], ["Sr", 0.0518, 0.0502, 0.5655], ["O", 0.2059, 0.2278, 0.1047], ["O", 0.9183, 0.7969, 0.7041], ["Ti", 0.5227, 0.0779, 0.0841], ["Ti", 0.0231, 0.83, 0.3926], ["O", 0.9564, 0.5044, 0.6374]]}, "structure_after_r2scan": {"lattice_angstrom": [[11.777, 0.146, -0.268], [0.146, 11.764, -0.229], [-0.268, -0.229, 11.907]], "sites_fractional": [["Sr", 0.5465, 0.8029, 0.9134], ["O", 0.7774, 0.3535, 0.6166], ["O", 0.7232, 0.2946, 0.3207], ["Sr", 0.3113, 0.8479, 0.6379], ["Ti", 0.9439, 0.103, 0.8562], ["O", 0.4134, 0.0571, 0.5989], ["O", 0.0037, 0.063, 0.1637], ["Ti", 0.1305, 0.3015, 0.4627], ["O", 0.3195, 0.609, 0.2895], ["O", 0.892, 0.0477, 0.6959], ["O", 0.1135, 0.1571, 0.4013], ["O", 0.6354, 0.6014, 0.6602], ["O", 0.358, 0.77, 0.0079], ["O", 0.7222, 0.6545, 0.9689], ["Ti", 0.8149, 0.9051, 0.7205], ["Sr", 0.0763, 0.3469, 0.7495], ["Ti", 0.5333, 0.5299, 0.7384], ["O", 0.1119, 0.3815, 0.9683], ["Sr", 0.3026, 0.2752, 0.9736], ["Ti", 0.8999, 0.4108, 0.5387], ["O", 0.916, 0.9375, 0.8712], ["Sr", 0.1925, 0.0019, 0.2546], ["Sr", 0.8208, 0.965, 0.0886], ["Ti", 0.8094, 0.1997, 0.6467], ["O", 0.3867, 0.0865, 0.0494], ["O", 0.274, 0.6446, 0.6606], ["O", 0.1996, 0.0229, 0.6971], ["Ti", 0.586, 0.3393, 0.1941], ["O", 0.1619, 0.4684, 0.5486], ["O", 0.2513, 0.4527, 0.7815], ["O", 0.9911, 0.3838, 0.3977], ["O", 0.4138, 0.9037, 0.8024], ["Sr", 0.3524, 0.2482, 0.261], ["Sr", 0.8028, 0.5527, 0.775], ["O", 0.1871, 0.6521, 0.0957], ["Ti", 0.2933, 0.1347, 0.6741], ["O", 0.1271, 0.8473, 0.4991], ["O", 0.4422, 0.4536, 0.6262], ["O", 0.0849, 0.8493, 0.0109], ["Ti", 0.3306, 0.7216, 0.145], ["Sr", 0.5587, 0.528, 0.0091], ["O", 0.3514, 0.1755, 0.8073], ["Sr", 0.9251, 0.1799, 0.3213], ["Sr", 0.5471, 0.8543, 0.2623], ["Ti", 0.471, 0.0811, 0.4597], ["Ti", 0.0037, 0.8045, 0.8614], ["O", 0.7414, 0.8225, 0.3451], ["Sr", 0.1367, 0.5391, 0.3341], ["O", 0.7919, 0.5006, 0.4589], ["O", 0.9658, 0.306, 0.1358], ["Ti", 0.6705, 0.1592, 0.36], ["Ti", 0.8615, 0.6325, 0.0247], ["Sr", 0.7238, 0.693, 0.5024], ["Sr", 0.7371, 0.288, 0.917], ["O", 0.9791, 0.5581, 0.1426], ["O", 0.4604, 0.3591, 0.101], ["O", 0.7731, 0.1355, 0.4882], ["O", 0.7579, 0.0521, 0.2821], ["O", 0.9331, 0.9518, 0.4062], ["O", 0.5961, 0.9991, 0.4145], ["O", 0.875, 0.1366, 0.9835], ["O", 0.4902, 0.6573, 0.1664], ["O", 0.3353, 0.8476, 0.2256], ["O", 0.9743, 0.664, 0.9262], ["O", 0.5629, 0.1777, 0.2133], ["O", 0.1316, 0.7958, 0.79], ["O", 0.7713, 0.8909, 0.5661], ["O", 0.0885, 0.8098, 0.2512], ["Ti", 0.0464, 0.1707, 0.0756], ["O", 0.5389, 0.6782, 0.401], ["O", 0.2234, 0.355, 0.3648], ["Ti", 0.0592, 0.7439, 0.11], ["Ti", 0.7721, 0.9485, 0.4199], ["O", 0.6247, 0.4436, 0.8277], ["O", 0.6015, 0.1499, 0.9668], ["Ti", 0.9963, 0.4257, 0.0476], ["O", 0.8923, 0.7617, 0.1104], ["O", 0.2096, 0.2461, 0.6033], ["O", 0.4647, 0.6156, 0.8453], ["O", 0.6881, 0.18, 0.7185], ["O", 0.8719, 0.4654, 0.9605], ["O", 0.5296, 0.4376, 0.3091], ["O", 0.0874, 0.1237, 0.9201], ["Sr", 0.0643, 0.6676, 0.615], ["Sr", 0.6088, 0.4072, 0.5046], ["O", 0.6906, 0.4066, 0.1181], ["O", 0.5998, 0.9408, 0.0847], ["Ti", 0.4691, 0.5876, 0.3012], ["O", 0.9033, 0.2415, 0.7909], ["Sr", 0.2573, 0.6418, 0.8774], ["O", 0.6896, 0.9055, 0.7922], ["Sr", 0.5411, 0.0623, 0.7816], ["Sr", 0.8381, 0.462, 0.2714], ["Ti", 0.2859, 0.4925, 0.6436], ["Sr", 0.2624, 0.9648, 0.915], ["O", 0.3648, 0.0673, 0.3539], ["O", 0.9789, 0.6794, 0.4224], ["O", 0.5321, 0.2184, 0.4393], ["O", 0.974, 0.264, 0.5695], ["Sr", 0.0463, 0.0518, 0.561], ["O", 0.1882, 0.1885, 0.1312], ["O", 0.8987, 0.7642, 0.7309], ["Ti", 0.5363, 0.0844, 0.0772], ["Ti", 0.022, 0.8176, 0.3908], ["O", 0.9555, 0.4998, 0.6545]]}, "run_times": ["r²SCAN and HSE06 on the channel's crystal in our DFT code (8 atoms): 41 s on 16 vCPUs (AMD EPYC).", "melt, quench and vibrations of the glass with PET-MAD, 6 runs (105 atoms): 3,037 to 3,179 s each on 4 vCPUs (AMD EPYC).", "r²SCAN relaxation of the glass in our DFT code, 6 runs (105 atoms): 158 to 1,038 s each on 16 vCPUs (AMD EPYC, Intel Xeon).", "levels of the glass in our DFT code, once with HSE06 and twice with dielectric-dependent PBE0, 6 runs (105 atoms): 430 to 1,844 s each on 16 vCPUs (AMD EPYC, Intel Xeon).", "melt and quench of the insulator on the channel with PET-MAD, 10 runs (230 atoms): 1,065 to 1,480 s each on 16 vCPUs (AMD EPYC).", "r²SCAN relaxation of the stack in our DFT code, 10 runs (230 atoms): 294 to 500 s each on 16 vCPUs (AMD EPYC, Intel Xeon)."]}